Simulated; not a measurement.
{"formula": "Ca6SbSe4", "space_group": "Cmcm", "property": "relaxed structure and formation energy", "method": {"name": "r²SCAN+rVV10", "program": "dft", "known_error": "On compounds with a large volume per atom in our tests, it missed measured formation enthalpies by 0.06 eV per atom and volumes by 1.7% on average. Its competing phases and elements may have used any of our builds. Put on one zero, their energies agreed within 0.13 meV per atom in nine of ten, but about one magnetic run in fifty ended in another state."}, "notes": ["A learned potential took the relaxation's first steps, and DFT finished it. No distortion of lower symmetry was looked for, except any that an order of spins or orbitals brings, so the crystal may be unstable against one.", "The values with spin–orbit coupling rest on a further run, with no atom moved and the spins started along c. All the others leave it out.", "The hull is built from a list of measured and predicted phases of these elements, in the same method. Most of those were relaxed by a learned potential and then loosely by DFT, which in a few left the potential's cell as it was.", "A label such as Ca1 counts that element's sites, in the structure's order.", "The formation energy is relative to fcc Ca, rhombohedral Sb and trigonal Se.", "Our list of phases has no other structure of this formula, so none was compared.", "r²SCAN+rVV10 can give a metal moments that are too large, or that the real one lacks, and can choose the wrong order."], "caution": "Some of these results are doubtful; see the notes after them.", "values": {"formation_energy_eV_per_atom": -1.938, "energy_above_hull_meV_per_atom": 52, "cohesive_energy_eV_per_atom": 4.38, "band_gap_eV": 0.0, "states_at_fermi_level_per_eV_per_atom": 0.04, "unenhanced_sommerfeld_coefficient_mJ_per_K2_per_mol_of_atoms": 0.08, "density_g_per_cm3": 3.67, "volume_Å3_per_atom": 27.87, "magnetic_order": "ferromagnetic", "kind_of_order_is_decided_in_this_method": false, "net_moment_μB_per_formula_unit": 0.99, "formation_energy_with_spin_orbit_eV_per_atom": -1.937, "band_gap_with_spin_orbit_eV": 0.0, "states_at_fermi_level_with_spin_orbit_per_eV_per_atom": 0.04, "dimensions_of_bonding": 3, "is_polar": false, "nearest_neighbours_Å": {"Ca–Se": 2.87, "Ca–Sb": 3.13}, "neighbours": {"Ca1": "6 Se (2 at 2.88 and 4 at 2.98 Å) [CaSe₆ octahedron]", "Ca2": "2 Se at 2.87 Å and 2 Sb at 3.13 Å [CaSe₂Sb₂, with angles of 86, 105 and 138°]", "Ca3": "5 Se (2 at 2.93, 2 at 2.95 and 1 at 3.00 Å) and 1 Sb at 3.72 Å [CaSe₅ square pyramid]", "Ca4": "3 Se (1 at 2.91 and 2 at 2.98 Å) and 2 Sb at 3.22 Å [CaSe₃, with angles of 90 and 91°]", "Sb": "8 Ca (2 at 3.13, 4 at 3.22 and 2 at 3.72 Å)", "Se1": "6 Ca at 2.87 to 2.98 Å", "Se2": "6 Ca at 2.91 to 3.00 Å"}, "shortest_distances_of_other_pairs_Å": {"Ca–Ca": 3.51}, "lowest_mixture_of_other_formulas": [{"formula": "CaSe", "space_group": "Fm-3m", "share_of_atoms": 0.727, "formation_energy_eV_per_atom": -2.337, "structure_is_from": "the Materials Project"}, {"formula": "Ca2Sb", "space_group": "I4/mmm", "share_of_atoms": 0.273, "formation_energy_eV_per_atom": -1.066, "structure_is_from": "the Materials Project"}], "energy_above_that_mixture_meV_per_atom": 52}, "structure": {"cell": {"a": 4.252, "b": 13.724, "c": 21.015}, "sites": [["Ca", "4a", 0, 0, 0], ["Ca", "4c", 0, 0.1681, 0.25], ["Ca", "8f", 0, 0.2707, 0.5873], ["Ca", "8f", 0, 0.4563, 0.1664], ["Sb", "4c", 0, 0.8357, 0.25], ["Se", "8f", 0, 0.0926, 0.1228], ["Se", "8f", 0, 0.3622, 0.0426]], "relaxed_in": "r²SCAN+rVV10", "before_relaxation": {"source": "a calculated one from the Alexandria database", "space_group": "Cmcm", "cell": {"a": 4.287, "b": 13.831, "c": 21.202}, "sites": [["Ca", "4a", 0, 0, 0], ["Ca", "4c", 0, 0.1708, 0.25], ["Ca", "8f", 0, 0.2712, 0.5868], ["Ca", "8f", 0, 0.4563, 0.1659], ["Sb", "4c", 0, 0.8374, 0.25], ["Se", "8f", 0, 0.0927, 0.1235], ["Se", "8f", 0, 0.3622, 0.0427]]}}, "notes_on_the_results": {"notes": ["The states at the Fermi level are averaged over about 0.1 eV. Its bands overlap so little that this average may be what gives it most of them, so they and the Sommerfeld coefficient are only rough.", "Through its 2 to 6 Se, each Ca shares edges with 0 to 12 Ca, and corners with 6 to 10 Ca (Ca–Se–Ca 87 to 179°). That count leaves out Sb.", "The magnetic order is undecided, since a rougher run with opposed spins, which are slight within the atomic spheres, ended near or below parallel spins and wasn't followed up.", "It has no gap, as the valence and conduction bands overlap, by at least 0.06 eV.", "With spin–orbit coupling it has no gap, as the valence and conduction bands, of both spins together, overlap by at least 0.03 eV. Without it there is none, as they overlap by at least 0.05 eV. The two overlaps come from different k-points, so a change in them needn't all be the coupling's.", "Its bands, in r²SCAN+rVV10, touch or overlap only slightly, and that functional can close a real gap."]}, "run_times": {"relaxation_and_ground_state": ["The learned potential PET-MAD, first guess at the structure, which DFT may not use (22 atoms): 9 s on 4 vCPUs (AMD EPYC).", "r²SCAN+rVV10 single point, 13 runs: from 9 s (22 atoms, 54 k-points, spin-polarised, light settings) to 1.7 min (44 atoms, 48 k-points, spin-polarised, light settings) on 16 vCPUs, summing to 8.8 min.", "r²SCAN+rVV10 relaxation, 2 runs (22 atoms, 96 k-points): 17 s (5 steps) and 45 s (spin-polarised, 4 steps) on 16 vCPUs.", "r²SCAN+rVV10 single point with band energies, 3 runs (22 atoms, 160 k-points, spin-polarised): from 54 s (bands at 4 k-points) to 3.1 min (bands at 90 k-points) on 16 vCPUs (Intel Xeon), summing to 5.8 min.", "r²SCAN+rVV10 single point with density of states (22 atoms, 54 k-points, 432-point k-mesh for the density of states, spin-polarised): 2.6 min on 16 vCPUs (Intel Xeon).", "r²SCAN+rVV10+SOC single point with density of states (22 atoms, 54 k-points, 432-point k-mesh for the density of states): 12 min on 16 vCPUs (AMD EPYC).", "r²SCAN+rVV10+SOC single point with band energies (22 atoms, 54 k-points, bands at 16 k-points): 2.6 min on 16 vCPUs (Intel Xeon).", "Together these used 8.8 vCPU-hours."]}}